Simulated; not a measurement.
{"material": "amorphous Si₈₆Ba₁₄ oxynitride with 57% N", "family": "silicate glasses and oxynitrides", "design": {"base": "Si", "second": "Ba", "second_percent": 14, "third": null, "third_percent": 0, "fourth": null, "fourth_percent": 0, "nitrogen": 57}, "nominal_atomic_percent": {"Ba": 5.72, "N": 33.71, "O": 25.43, "Si": 35.14}, "method": "One cell of this glass, which learned potentials quenched from the melt and DFT then relaxed. One cell's values scatter about the glass's. Springs kept the hot anions from pairing. So fast a quench leaves more disorder than a real glass has, and the composition may really crystallise or unmix. VASP then calculated the cells in r²SCAN+rVV10 at one k-point, without spin. A cell counts as relaxed if no force is over 0.15 eV/Å. A learned potential proposes how the ions follow a strain or a field, and directions in which it slides are pinned. That can leave one cell's modulus a fifth too high. The moduli are Voigt's averages, an upper bound. Neighbours are counted within 1.32 times the cation's usual distance to its three nearest anions, and their means are over the cations. The mean bond length averages each kind of bond's median. The formation energy is from the elements' crystals and molecules, whose runs had their own cutoff and k-meshes, with no correction. The electrons' responses are plain r²SCAN's. The spectrum is of independent electrons on a finer mesh, with the empty bands raised by HSE06's shift. Tauc's line is fitted where α is 30,000 to 200,000 per cm, and no gap is given where it ends well below the cells' lowest transitions. The index is at 633 nm, from ε∞ in a finite field, with that spectrum's dispersion.", "check_against_measurements": {"summary": "Against measurements on dense films and bulk glasses of oxides and oxynitrides, this method's mean error, and its root-mean-square error in a change, were: density 1% low and 5% (45 cases); Young's modulus 18% low and 21% (29 cases); index 1% high and 3% (34 cases); dielectric constant κ 3% low and 37% (76 cases); Tauc gap 13% low and 23% (31 cases, and 1 with no value). Over amorphous materials of all sorts, they were 1% high and 2% for 50 bond lengths, and 1% high and 13% for 53 coordination numbers. No formation energy or thermal conductivity was compared.", "properties": {"density": {"bar": "met", "least_change_taken_as_resolved": "12%"}, "Young's modulus": {"bar": "missed, with an error in a change of 21% (23% among films), against a bar of 11% and 64% for predicting no change", "least_change_taken_as_resolved": "26%"}, "refractive index": {"bar": "missed, with an error in a change of 4.1% among films, against a bar of 3.5% and 19% for predicting no change", "least_change_taken_as_resolved": "7%"}, "dielectric constant κ": {"bar": "missed, with an error in a change of 37% (45% among films), against a bar of 15% and 90% for predicting no change", "least_change_taken_as_resolved": "45%"}, "Tauc gap": {"bar": "missed, with an error in a change of 23%, against a bar of 9% and 39% for predicting no change", "least_change_taken_as_resolved": "26%"}, "mean bond length": {"bar": "missed, with an error in a change of 2.7% among films, against a bar of 2% and 22% for predicting no change", "least_change_taken_as_resolved": "4%"}, "mean coordination number": {"bar": "missed, with an error in a change of 13% (15% among films), against a bar of 10% and 69% for predicting no change", "least_change_taken_as_resolved": "17%"}}}, "atoms_in_the_cell": {"Ba": 6, "N": 34, "O": 25, "Si": 35}, "density_g_per_cm3": 3.25, "youngs_modulus_gpa": 124.502, "mean_coordination": 4.439, "mean_bond_length_angstrom": 1.983, "formation_energy_ev_per_atom": -1.873, "static_dielectric_constant": 8.254, "refractive_index": 1.809, "tauc_gap_ev": 4.686, "bulk_modulus_gpa": 91.166, "shear_modulus_gpa": 48.924, "electronic_dielectric_constant": 3.193, "hse06_gap_between_levels_at_gamma_ev": 4.155, "failures": [], "structure_from_the_learned_potential": {"cubic_cell_side_angstrom": 11.117, "positions_angstrom": {"Ba": [[1.05, 5.783, 5.427], [3.537, 4.065, 10.982], [5.061, 10.842, 4.896], [8.722, 2.966, 6.297], [4.478, 8.532, 0.668], [6.588, 2.25, 2.57]], "N": [[2.087, 2.068, 1.793], [4.212, 1.027, 6.961], [2.337, 8.2, 7.295], [8.147, 0.39, 9.441], [0.583, 3.011, 10.959], [10.327, 6.753, 7.235], [9.922, 4.925, 0.974], [3.819, 9.992, 8.943], [4.513, 1.493, 1.024], [1.912, 8.95, 9.952], [8.644, 10.397, 1.298], [2.541, 9.153, 5.086], [8.662, 0.253, 6.511], [3.828, 6.949, 9.361], [4.091, 2.05, 3.633], [0.027, 6.698, 10.178], [5.167, 8.433, 6.274], [8.753, 6.368, 9.676], [9.261, 7.47, 1.261], [1.497, 10.868, 7.753], [6.288, 10.398, 7.75], [3.345, 10.484, 2.611], [8.303, 8.83, 7.679], [8.211, 8.962, 10.446], [9.79, 11.072, 3.868], [1.68, 5.293, 1.425], [6.359, 7.663, 8.789], [7.096, 2.946, 8.342], [5.963, 4.886, 4.785], [10.858, 9.456, 6.139], [10.963, 3.471, 2.643], [8.303, 4.093, 3.469], [5.542, 5.368, 7.428], [3.812, 3.767, 5.901]], "O": [[10.921, 1.869, 8.554], [4.252, 6.135, 1.357], [9.124, 2.81, 10.173], [1.751, 3.282, 4.415], [0.037, 0.53, 1.355], [11.068, 1.129, 6.068], [5.756, 5.021, 9.794], [10.589, 4.436, 8.705], [10.873, 9.221, 0.173], [0.966, 0.968, 3.774], [9.958, 6.148, 3.47], [7.394, 6.659, 3.112], [6.832, 2.043, 11.01], [3.622, 6.418, 5.679], [10.638, 8.947, 8.751], [2.672, 7.648, 2.833], [1.955, 2.491, 7.356], [3.359, 4.941, 3.508], [7.082, 11.018, 3.423], [8.717, 8.76, 3.51], [4.265, 3.322, 8.462], [5.06, 1.081, 9.46], [6.189, 10.643, 0.126], [1.822, 0.614, 10.409], [0.789, 9.566, 2.975]], "Si": [[9.344, 9.01, 0.604], [1.485, 9.53, 6.538], [3.607, 2.562, 7.132], [5.501, 1.01, 10.983], [9.695, 4.609, 2.686], [8.453, 10.344, 3.042], [7.972, 10.696, 7.861], [7.972, 7.83, 9.228], [1.102, 2.469, 3.183], [2.213, 10.549, 9.331], [0.349, 8.373, 10.04], [3.497, 1.097, 2.304], [5.797, 3.988, 8.458], [10.25, 6.06, 8.766], [2.95, 6.004, 2.274], [7.764, 10.542, 10.843], [8.895, 7.291, 2.891], [6.296, 8.72, 7.43], [3.411, 3.44, 4.264], [3.577, 8.028, 6.045], [7.171, 5.247, 3.846], [1.114, 1.468, 0.517], [10.037, 10.975, 5.639], [4.779, 5.194, 5.926], [3.09, 8.32, 8.845], [0.103, 11.037, 2.897], [9.726, 6.332, 0.068], [7.764, 2.104, 9.633], [10.036, 8.429, 7.307], [2.385, 9.267, 3.317], [5.276, 6.341, 8.848], [0.852, 1.303, 7.424], [4.821, 0.087, 8.193], [0.433, 4.265, 1.131], [10.61, 3.057, 9.622]]}}, "structure_relaxed_by_dft": {"cubic_cell_side_angstrom": 11.109, "positions_angstrom": {"Ba": [[1.051, 5.935, 5.25], [3.491, 4.09, 10.938], [5.048, 10.818, 4.897], [8.723, 2.952, 6.295], [4.459, 8.561, 0.646], [6.563, 2.325, 2.591]], "N": [[2.085, 2.064, 1.794], [4.224, 1.028, 6.955], [2.344, 8.19, 7.285], [8.148, 0.398, 9.428], [0.579, 3.01, 10.952], [10.317, 6.736, 7.207], [9.909, 4.923, 0.995], [3.82, 9.975, 8.948], [4.515, 1.498, 1.037], [1.918, 8.924, 9.953], [8.634, 10.391, 1.292], [2.535, 9.133, 5.075], [8.635, 0.251, 6.483], [3.811, 6.912, 9.346], [4.08, 2.039, 3.644], [0.03, 6.66, 10.166], [5.169, 8.429, 6.27], [8.746, 6.353, 9.652], [9.209, 7.454, 1.245], [1.498, 10.846, 7.752], [6.283, 10.391, 7.758], [3.341, 10.469, 2.596], [8.302, 8.822, 7.67], [8.202, 8.965, 10.422], [9.783, 11.082, 3.858], [1.662, 5.301, 1.443], [6.346, 7.659, 8.792], [7.092, 2.935, 8.327], [5.96, 4.842, 4.795], [10.85, 9.444, 6.127], [10.959, 3.46, 2.648], [8.341, 4.107, 3.555], [5.546, 5.363, 7.427], [3.813, 3.758, 5.905]], "O": [[10.903, 1.836, 8.56], [4.247, 6.147, 1.33], [9.118, 2.83, 10.154], [1.745, 3.296, 4.421], [0.041, 0.521, 1.353], [11.055, 1.122, 6.069], [5.758, 5.007, 9.798], [10.591, 4.416, 8.677], [10.865, 9.18, 0.182], [0.986, 0.957, 3.78], [9.961, 6.176, 3.462], [7.39, 6.657, 3.154], [6.84, 2.041, 11.013], [3.633, 6.411, 5.663], [10.657, 8.914, 8.738], [2.664, 7.63, 2.847], [1.948, 2.472, 7.36], [3.372, 4.939, 3.499], [7.069, 11.062, 3.405], [8.696, 8.779, 3.494], [4.256, 3.32, 8.459], [5.051, 1.081, 9.465], [6.183, 10.635, 0.118], [1.825, 0.609, 10.402], [0.78, 9.546, 2.98]], "Si": [[9.326, 8.999, 0.598], [1.486, 9.519, 6.532], [3.597, 2.556, 7.129], [5.501, 1.019, 10.985], [9.702, 4.609, 2.708], [8.442, 10.373, 3.029], [7.968, 10.694, 7.852], [7.965, 7.82, 9.218], [1.11, 2.463, 3.19], [2.21, 10.527, 9.33], [0.357, 8.336, 10.042], [3.497, 1.094, 2.307], [5.797, 3.979, 8.453], [10.244, 6.039, 8.737], [2.952, 6.002, 2.264], [7.763, 10.544, 10.829], [8.88, 7.307, 2.881], [6.29, 8.719, 7.432], [3.407, 3.439, 4.271], [3.581, 8.017, 6.043], [7.193, 5.255, 3.908], [1.116, 1.467, 0.518], [10.023, 10.966, 5.623], [4.775, 5.185, 5.934], [3.091, 8.3, 8.839], [0.106, 11.029, 2.9], [9.705, 6.313, 0.058], [7.764, 2.107, 9.625], [10.033, 8.415, 7.297], [2.381, 9.26, 3.31], [5.275, 6.33, 8.849], [0.846, 1.282, 7.426], [4.818, 0.086, 8.195], [0.426, 4.259, 1.136], [10.61, 3.049, 9.605]]}}, "run_times": ["melt and quench on the learned potential PET-MAD-S 1.6 (with VASP's single points, to correct its pressure), 6 runs (100 to 103 atoms): 7,738 to 10,565 s each on 4 vCPUs (AMD EPYC).", "r²SCAN+rVV10 relaxation in VASP, 6 runs (100 to 103 atoms): 206 to 799 s each on 16 vCPUs (AMD EPYC, Intel Xeon).", "r²SCAN response to a field in VASP, 4 runs (100 to 103 atoms): 1,222 to 1,851 s each on 16 vCPUs (AMD EPYC).", "r²SCAN+rVV10 force constants in VASP, 4 runs (100 to 103 atoms): 320 to 706 s each on 16 vCPUs (AMD EPYC).", "r²SCAN+rVV10 elastic constants in VASP, 6 runs (100 to 103 atoms): 671 to 1,185 s each on 16 vCPUs (AMD EPYC, Intel Xeon).", "HSE06 levels in VASP, 4 runs (100 to 103 atoms): 178 to 261 s each on 16 vCPUs (AMD EPYC, Intel Xeon).", "r²SCAN optical spectrum in VASP, 4 runs (100 to 103 atoms): 519 to 590 s each on 16 vCPUs (AMD EPYC, Intel Xeon)."]}